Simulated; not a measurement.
{"formula": "Rb4H2IBr", "space_group": "P2/m", "property": "Bader charges", "method": {"name": "r²SCAN+rVV10, with Bader's analysis of the density", "program": "our DFT code", "known_error": "In our tests on over 100 crystals, our DFT code's and VASP's mean charges of an element differed by 0.01 e in the median, and by about 0.3 e at most, in perchlorates, where our DFT code's match a calculation with all the electrons."}, "notes": ["A Bader charge is not an oxidation state: in a salt it's usually smaller, and in an alloy it also counts how the atoms share the space.", "Our own script averages the atoms' charges, and gives any maximum of the density on a bond between two like atoms of a non-metal or metalloid to those atoms.", "The values leave out spin–orbit coupling.", "The remaining notes are on the crystal's structure and ground state.", "The gap in r²SCAN+rVV10 is typically 20 to 30% too narrow, by our tests."], "values": {"mean_charges_e": {"Rb": 0.8, "H": -0.78, "I": -0.8, "Br": -0.84}, "mean_basin_volumes_Å3": {"Rb": 31.6, "H": 24.8, "I": 58.0, "Br": 47.9}}, "structure": {"cell": {"a": 7.996, "b": 4.617, "c": 8.12, "beta": 109.19}, "sites": [["Rb", "2m", 0.2747, 0, 0.7949], ["Rb", "2n", 0.2473, 0.5, 0.2129], ["H", "1a", 0, 0, 0], ["H", "1e", 0.5, 0.5, 0], ["I", "1f", 0, 0.5, 0.5], ["Br", "1g", 0.5, 0, 0.5]], "relaxed_in": "r²SCAN+rVV10", "starting_structure": "a calculated one from the Alexandria database"}, "ground_state": {"method": "r²SCAN+rVV10", "program": "our DFT code", "energy_above_hull_meV_per_atom": 40, "magnetic_order": "none"}, "run_times": {"this_property": ["Our DFT code, r²SCAN+rVV10 single point with Bader charges (8 atoms, 128 k-points): 25 s on 4 vCPUs (Intel Xeon)."]}}